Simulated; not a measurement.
{"formula": "C22H26CdN4O6", "space_group": "C2", "property": "effective masses", "method": {"name": "r²SCAN+rVV10 without spin–orbit coupling or phonons, as the bare bands' conductivity masses, averaged over each edge's carriers at 300 K", "program": "The DFT code and BoltzTraP2 26.3.1", "known_error": "We have no test on bands as narrow as its holes', whose masses depend strongly on the functional, and whose real carriers often hop as small polarons, while in our tests the electrons' masses of 12 semiconductors were 8% off HSE06's."}, "notes": ["The layers lie in the bc plane.", "A carrier's mass is the harmonic mean over directions.", "The distance to the next band is the least at one k-point, among the states within 0.1 eV of the edge.", "A density-of-states mass gives the effective density of states at 300 K, and can lie under the conductivity mass where a band isn't parabolic.", "Values are capped at 50 mₑ. A heavier mass is only rough, and the interpolation's noise can make it far too light.", "Coordinates of k are in the reciprocal axes of the conventional cell.", "The remaining notes are on the crystal's structure and ground state.", "The gap in r²SCAN+rVV10 is typically 20 to 30% too narrow, by our tests."], "caution": "Some of these results are doubtful; see the notes after them.", "values": {"electron_mass_mₑ": 2.5, "electron_masses_by_direction_mₑ": {"along b": 0.98, "along c": 5.9, "normal to the bc plane": "over 50"}, "electron_mass_within_layers_mₑ": 1.7, "electron_density_of_states_mass_mₑ": 3.5, "effective_density_of_conduction_states_at_300_K_per_cm3": 1.6e+20, "conduction_bottom_at": "Γ", "distance_to_the_next_conduction_band_eV": 0.19, "hole_mass_mₑ": 7.9, "hole_masses_by_direction_mₑ": {"along b": 3.6, "along c": 10, "normal to the bc plane": "over 50"}, "hole_mass_within_layers_mₑ": 5.3, "hole_density_of_states_mass_mₑ": 6.7, "effective_density_of_valence_states_at_300_K_per_cm3": 4.3e+20, "valence_top_at": "zone-boundary point k = (0, 0, 0.5)", "distance_to_the_next_valence_band_eV": 0.03}, "structure": {"cell": {"a": 27.44, "b": 5.269, "c": 7.535, "beta": 100.31}, "sites": [["N", "4c", 0.0515, 0, 0.9009], ["N", "4c", 0.0911, 0.245, 0.5178], ["H", "4c", -0.0008, 0.1162, 0.6818], ["H", "4c", 0.0518, 0.1585, 0.9793], ["H", "4c", 0.043, 0.8926, 0.6306], ["H", "4c", 0.086, 0.9231, 0.9283], ["H", "4c", 0.0851, 0.0779, 0.4477], ["H", "4c", 0.1257, 0.5955, 0.5324], ["H", "4c", 0.1418, 0.1877, 0.2605], ["H", "4c", 0.1284, 0.4395, 0.9885], ["H", "4c", 0.184, 0.2791, 0.4547], ["H", "4c", 0.157, 0.7757, 0.8064], ["H", "4c", 0.2278, 0.7051, 0.4561], ["H", "4c", 0.2219, 0.0803, -0.0521], ["H", "4c", 0.2576, 0.0402, 0.2705], ["Cd", "2a", 0, 0.7155, 0], ["C", "4c", 0.0382, 0.062, 0.7086], ["C", "4c", 0.0669, 0.2862, 0.6557], ["C", "4c", 0.0729, 0.5742, 0.2876], ["C", "4c", 0.1126, 0.4516, 0.431], ["C", "4c", 0.1555, 0.3499, 0.3456], ["C", "4c", 0.1568, 0.5697, 0.0515], ["C", "4c", 0.176, 0.5474, 0.2353], ["C", "4c", 0.1729, 0.7611, 0.9487], ["C", "4c", 0.2125, 0.7191, 0.3131], ["C", "4c", 0.209, 0.9318, 0.0274], ["C", "4c", 0.229, 0.9086, 0.2098], ["O", "4c", 0.0484, 0.4272, 0.1708], ["O", "4c", 0.0664, 0.8088, 0.2896], ["O", "4c", 0.0673, 0.491, 0.7357]], "relaxed_in": "r²SCAN+rVV10", "starting_structure": "a measured one from the Crystallography Open Database"}, "ground_state": {"method": "r²SCAN+rVV10", "program": "dft", "energy_above_hull_meV_per_atom": 134, "magnetic_order": "none"}, "notes_on_the_results": {"notes": ["Electrons, whose edge lies at Γ: 0.98 mₑ along b, 5.88 along c and 1000 normal to the bc plane, with a harmonic mean of 2.51. Within the layers the mass runs from 0.98 mₑ along b to 5.88 along c, with a harmonic mean of 1.68. Their density-of-states mass, with all bands and valleys, is 3.48 mₑ. At the edge's own wavevector, the next band lies 0.25 eV higher. Among the states within 0.1 eV of the edge, that vertical distance falls to about 0.19 eV.", "Holes, whose edge lies at the zone-boundary point k = (0, 0, 0.5): 3.60 mₑ along b, 10.1 along c and 260 normal to the bc plane, with a harmonic mean of 7.88. Within the layers the mass runs from 3.60 mₑ along b to 10.1 along c, with a harmonic mean of 5.31. Their density-of-states mass, with all bands and valleys, is 6.65 mₑ. At the edge's own wavevector, the next band lies 0.11 eV lower. Among the states within 0.1 eV of the edge, that vertical distance falls to about 0.03 eV.", "HSE06 puts the valence top at zone-boundary point k = (0.5, 0.5, 0), so the holes' masses may differ from these.", "The remaining notes are on the crystal's structure and ground state.", "The crystal's relaxation moved far from the starting structure.", "Its volume ends 7% smaller than in the measured structure from which it began. The calculation leaves out thermal and zero-point expansion."]}, "run_times": {"this_property": ["r²SCAN+rVV10 single point with band energies, 6 runs (59 atoms, 25 k-points): from 10 s (bands at 2 k-points) to 1.7 min (bands at 320 k-points) on 16 vCPUs (AMD EPYC), summing to 5.6 min.", "BoltzTraP2, band interpolation and Boltzmann transport (59 atoms, 8 bands, 264 irreducible k-points): 3 s on 4 vCPUs (AMD EPYC).", "Together these used 90 vCPU-minutes."]}}